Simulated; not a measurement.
{"formula": "Ca3Sb2Te2S4", "space_group": "R-3m", "property": "effective masses", "method": {"name": "r²SCAN+rVV10 without spin–orbit coupling or phonons, as the bare bands' conductivity masses, averaged over each edge's carriers at 300 K", "program": "The DFT code and BoltzTraP2 26.3.1", "known_error": "In our tests against HSE06 with spin–orbit coupling, r²SCAN's mean masses were 8% off for the electrons of 12 semiconductors and 13% off for the holes of nine, which were mostly too light."}, "notes": ["A carrier's mass is the harmonic mean over directions.", "The distance to the next band is the least at one k-point, among the states within 0.1 eV of the edge.", "A density-of-states mass gives the effective density of states at 300 K, and can lie under the conductivity mass where a band isn't parabolic.", "Spin–orbit coupling on its heavy atoms can change the masses markedly.", "The remaining notes are on the crystal's structure and ground state.", "The gap in r²SCAN+rVV10 is typically 20 to 30% too narrow, by our tests.", "With spin–orbit coupling a gap in r²SCAN+rVV10 is usually too narrow, so it needn't be nearer the real one than the gap without."], "caution": "The crystal's structure or ground state is in some doubt; see the notes after the results.", "structure": {"cell": {"a": 4.083, "c": 60.004}, "sites": [["Ca", "3a", 0, 0, 0], ["Ca", "6c", 0, 0, 0.2794], ["Sb", "6c", 0, 0, 0.4433], ["Te", "6c", 0, 0, 0.1939], ["S", "6c", 0, 0, 0.0804], ["S", "6c", 0, 0, 0.3603]], "relaxed_in": "r²SCAN+rVV10", "starting_structure": "a calculated one, made by putting other elements into a structure from the Materials Project or the Crystallography Open Database and relaxing it with the learned potential PET-OMat"}, "values": {"electron_mass_mₑ": 0.29, "electron_masses_by_direction_mₑ": {"in the ab plane": 0.2, "along c": 4.5}, "electron_density_of_states_mass_mₑ": 0.37, "effective_density_of_conduction_states_at_300_K_per_cm3": 5.7e+18, "conduction_bottom_at": "Γ", "distance_to_the_next_conduction_band_eV": 0.25, "hole_mass_mₑ": 1.4, "hole_masses_by_direction_mₑ": {"in the ab plane": 1.5, "along c": 1.4}, "hole_density_of_states_mass_mₑ": 1.3, "effective_density_of_valence_states_at_300_K_per_cm3": 3.5e+19, "valence_top_at": "Γ", "distance_to_the_next_valence_band_eV": 0.35}, "ground_state": {"method": "r²SCAN+rVV10", "program": "dft", "energy_above_hull_meV_per_atom": 31, "magnetic_order": "none"}, "notes_on_the_results": {"notes": ["The remaining notes are on the crystal's structure and ground state.", "The crystal's relaxation moved far from the starting structure."]}, "run_times": {"this_property": ["r²SCAN+rVV10 single point with band energies (11 atoms, 49 k-points, bands at 28 k-points): 13 s on 4 vCPUs (AMD EPYC).", "r²SCAN+rVV10 single point with band energies, 5 runs (11 atoms, 49 k-points): from 8 s (bands at 64 k-points) to 15 s (bands at 320 k-points) on 16 vCPUs, summing to 57 s.", "BoltzTraP2, band interpolation and Boltzmann transport (11 atoms, 6 bands, 241 irreducible k-points): 16 s on 4 vCPUs (AMD EPYC).", "Together these used 17 vCPU-minutes."]}}